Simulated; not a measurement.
{"material": "LuSi on AlGaN₂(10-10)", "family": "contacts to nitride semiconductors", "design": {"semiconductor": "AlGaN2", "face": "(10-10)", "contact": "LuSi"}, "name": "LuSi on AlGaN₂(10-10)", "semiconductor": "AlGaN2", "semiconductor_face": "(10-10)", "contact": "LuSi", "contact_structure": "CrB type", "contact_space_group": "Cmcm", "spin": "none, so any magnetic order is left out", "terminating_element": null, "segregated_element": null, "method": "Periodic cells of alternating semiconductor and contact, each with two interfaces and its own orientation of the contact, which takes the strain. The learned potential PET-MAD chose each cell's endings and arrangement. Our DFT code then relaxed all but the semiconductor's middle in r²SCAN (PAW, 480 eV). A barrier joins r²SCAN's Fermi level to the bulk's HSE06 band edges through the electrostatic potential in that middle, with spin–orbit coupling in the valence edge. It is the named face's, and the interface energy is the mean of that face's and the opposite one's. The interface energy is against the bulk semiconductor and the strained contact, whose strain energy is the learned potential's, at the chemical potentials given, which are in the middle of any range that is left free, and against the pure element for any added atoms. That with no reservoir has each cell at the potentials that favour it least, of those that the two crystals allow with the difference between the two mixed elements held as given. A relaxation has settled once its forces are under 0.12 eV/Å and the next step promises under 0.03 eV, or once they are under 0.35 eV/Å and two steps have gained under 0.03 eV.", "check_against_measurements": {"summary": "This method failed its comparison with measurements on such contacts. Against published electron barriers of 13 contacts on GaN and AlN, it was 1.16 eV off (root mean square), though studies of n-type and p-type layers differ by more than that among themselves. Within one study, the difference between two contacts was 1.00 eV off, which is worse than the 0.42 eV of predicting none. AlGaN₂, BN, most compounds and interface energies are unchecked. That comparison came before the search was made to favour stoichiometric faces, and a rerun of most of its cases was still worse than predicting none. The calculated gaps of GaN and AlN are 3.15 and 5.61 eV, against a measured 3.43 (Liu et al., MRS Proceedings) and 6.02 (Physical Review B 82, 075208, 2010). So these values are this method's, and aren't known to be a real contact's.", "properties": {}}, "known_limit": "Where our DFT code holds a lanthanide's 4f shell in the core, it uses pslibrary's PAW files with an added f projector. That projector was set by agreement with VASP, so a repeat in VASP isn't wholly independent.", "notes": ["with one cell, the barrier is that of the arrangement found, and another search could give a different one", "this face is nonpolar, but the ordered crystal's two sides differ, so the barrier is one side's, and is rough, as the potential's slope in the semiconductor's middle is followed in a straight line to the face", "the 4f electrons of Lu are held in the core, as for a trivalent atom", "every interface is clean and at 0 K; the search lets the outer 3 to 4 Å of each crystal mix, which for a reactive metal can take up most or all of the contact, as that may be only 11 Å thick", "the search is short and can miss the lowest arrangement, and the barriers have no image lowering or band bending", "the k-mesh is shifted to leave out the zone's centre, so states at a band's very edge aren't sampled; a negative barrier means that the Fermi level lies in the band, and its size is rough", "VASP supplied the band edges' small steps from the k-mesh to the true extrema, and the spin–orbit shift", "the two mixed elements' chemical potentials differ as the energies of formation of AlN and GaN do, or as nearly as the contact allows", "in choosing the cells, any more or less N than a stoichiometric face has was priced at whichever end of the semiconductor's range of chemical potentials favours it least", "AlGaN₂ is an ordered crystal, which stands for the alloy with equal parts"], "electron_barrier_eV": 1.75, "hole_barrier_eV": 2.43, "hse06_band_gap_eV": 4.18, "interface_energy_J_per_m2": 1.01, "interface_energy_with_no_reservoir_J_per_m2": 1.09, "values_are": "means over the cells", "cells_without_a_result": 0, "barrier_standard_error_eV": 0.27, "barrier_standard_error_is": "from the 0.27 eV by which such a contact's cells usually scatter", "chemical_potentials_against_the_elements_eV": {"Al": -2.6, "Ga": -0.65, "N": -0.65, "Lu": -0.87, "Si": -0.87}, "cells": [{"contact_face": "(001)", "contact_strains_percent": [1.0, -0.5], "area_angstrom2": 64.1, "formula": "Al36Ga36Lu24N73Si24", "electron_barrier_eV": 1.75, "hole_barrier_eV": 2.43, "interface_energy_J_per_m2": 1.01, "rough_electron_barrier_at_the_opposite_face_eV": 1.58, "k_mesh": [4, 4, 1], "largest_force_eV_per_angstrom": 0.078, "relaxation_settled": true, "thickest_mixed_layer_angstrom": 0.0, "contact_atoms": 48, "contact_atoms_over_3.6_angstrom_from_the_semiconductors": 34, "structure_from_the_learned_potential": {"lattice_angstrom": [[6.291, 5.098, 0.0], [-6.291, 5.098, 0.0], [3.744, 0.789, 40.31]], "species": ["Lu", "Lu", "Si", "Si", "Si", "Lu", "Si", "Si", "Si", "Lu", "Lu", "N", "Lu", "N", "N", "N", "N", "Al", "Al", "Al", "Al", "Ga", "Ga", "N", "Ga", "N", "N", "N", "Ga", "N", "N", "N", "Al", "Al", "Al", "Al", "N", "N", "N", "N", "N", "Ga", "Ga", "Ga", "Ga", "Al", "N", "Al", "N", "Al", "N", "Al", "N", "Ga", "N", "Ga", "N", "Ga", "N", "Ga", "N", "Al", "N", "Al", "N", "Al", "N", "Al", "N", "Ga", "N", "Ga", "N", "Ga", "N", "Ga", "N", "Al", "N", "Al", "N", "Al", "N", "Al", "N", "Ga", "N", "Ga", "N", "Ga", "N", "Ga", "N", "Al", "N", "Al", "N", "Al", "N", "Al", "N", "Ga", "N", "Ga", "N", "Ga", "N", "Ga", "N", "Al", "N", "Al", "N", "Al", "N", "Al", "N", "Ga", "N", "Ga", "N", "Ga", "N", "Ga", "N", "Al", "Al", "Al", "Al", "N", "N", "N", "N", "N", "Ga", "N", "N", "Ga", "Ga", "N", "Ga", "Al", "N", "Al", "Al", "N", "N", "Al", "N", "N", "N", "Ga", "Ga", "N", "N", "Ga", "Ga", "Lu", "Lu", "Lu", "Si", "Si", "Si", "Si", "Si", "Si", "Lu", "Lu", "Lu", "Si", "Si", "Si", "Lu", "Lu", "Lu", "Si", "Si", "Si", "Lu", "Lu", "Lu", "Si", "Si", "Si", "Lu", "Lu", "Lu", "Si", "Si", "Si", "Lu", "Lu", "Lu"], "cartesian_positions_angstrom": [[1.575, 4.937, -15.559], [5.684, 4.92, -15.551], [1.423, 2.095, -15.49], [-0.563, 7.164, -15.446], [3.56, 7.217, -15.437], [-2.746, 4.982, -15.311], [-0.35, 5.577, -13.747], [3.652, 5.597, -13.74], [-5.048, 5.636, -13.634], [-2.689, 7.732, -13.44], [-0.62, 2.739, -13.432], [-3.359, 5.63, -13.149], [1.538, 7.778, -13.169], [-3.216, 3.172, -11.453], [0.064, 8.286, -11.435], [3.168, 3.217, -11.385], [-0.038, 3.211, -11.383], [-3.158, 5.063, -11.353], [3.169, 5.091, -11.287], [-0.026, 5.092, -11.276], [0.036, 10.156, -11.269], [1.566, 2.544, -10.505], [-1.528, 7.646, -10.475], [1.574, 5.685, -10.454], [-1.634, 2.554, -10.469], [-1.599, 5.678, -10.441], [4.743, 5.68, -10.438], [-4.702, 5.68, -10.408], [1.58, 7.654, -10.345], [1.571, 3.199, -8.67], [-1.559, 8.302, -8.658], [-1.591, 3.205, -8.654], [-1.587, 5.101, -8.61], [1.573, 5.083, -8.607], [4.731, 5.098, -8.601], [-4.711, 5.118, -8.586], [1.573, 8.317, -8.583], [3.146, 5.672, -7.726], [-0.001, 5.672, -7.728], [-0.001, 0.586, -7.711], [-3.141, 5.684, -7.706], [-3.146, 7.648, -7.736], [-0.002, 2.55, -7.736], [-0.012, 7.637, -7.7], [3.155, 7.638, -7.695], [-0.0, 5.102, -5.894], [-0.001, 3.209, -5.92], [-3.144, 5.11, -5.887], [-3.144, 3.214, -5.901], [3.146, 5.101, -5.892], [3.146, 3.209, -5.92], [0.0, 0.011, -5.888], [-0.003, 8.311, -5.904], [-1.573, 2.55, -4.994], [4.718, 5.681, -4.994], [1.573, 7.647, -4.994], [1.573, 5.681, -4.994], [1.573, 2.55, -4.994], [-4.718, 5.681, -4.994], [-1.573, 7.647, -4.994], [-1.573, 5.681, -4.994], [1.573, 5.109, -3.178], [1.573, 3.217, -3.178], [-1.573, 5.109, -3.178], [-1.573, 3.217, -3.178], [4.718, 5.109, -3.178], [-1.573, 8.314, -3.178], [-4.718, 5.109, -3.178], [1.573, 8.314, -3.178], [0.0, 2.55, -2.27], [0.0, 0.584, -2.27], [-3.145, 2.55, -2.27], [3.145, 5.681, -2.27], [3.145, 2.55, -2.27], [-3.145, 5.681, -2.27], [0.0, 7.647, -2.27], [0.0, 5.681, -2.27], [3.145, 5.109, -0.454], [3.145, 3.217, -0.454], [0.0, 5.109, -0.454], [0.0, 3.217, -0.454], [0.0, 0.012, -0.454], [0.0, 8.314, -0.454], [-3.145, 5.109, -0.454], [-3.145, 3.217, -0.454], [1.573, 2.55, 0.454], [-4.718, 5.681, 0.454], [-1.573, 2.55, 0.454], [4.718, 5.681, 0.454], [-1.573, 7.647, 0.454], [-1.573, 5.681, 0.454], [1.573, 7.647, 0.454], [1.573, 5.681, 0.454], [4.718, 5.109, 2.27], [-1.573, 8.314, 2.27], [1.573, 5.109, 2.27], [1.573, 3.217, 2.27], [-4.718, 5.109, 2.27], [1.573, 8.314, 2.27], [-1.573, 5.109, 2.27], [-1.573, 3.217, 2.27], [3.145, 2.55, 3.178], [-3.145, 5.681, 3.178], [0.0, 2.55, 3.178], [0.0, 0.584, 3.178], [0.0, 7.647, 3.178], [0.0, 5.681, 3.178], [-3.145, 2.55, 3.178], [3.145, 5.681, 3.178], [0.0, 0.012, 4.994], [0.0, 8.314, 4.994], [3.145, 5.109, 4.994], [3.145, 3.217, 4.994], [-3.145, 5.109, 4.994], [-3.145, 3.217, 4.994], [0.0, 5.109, 4.994], [0.0, 3.217, 4.994], [-1.573, 7.654, 5.901], [-1.57, 5.69, 5.895], [1.574, 2.557, 5.9], [-4.721, 5.69, 5.895], [1.57, 7.643, 5.885], [1.572, 5.68, 5.916], [-1.569, 2.546, 5.885], [4.718, 5.68, 5.916], [-4.722, 5.113, 7.689], [-1.568, 5.113, 7.689], [4.724, 5.106, 7.73], [1.568, 5.106, 7.73], [1.569, 8.313, 7.709], [-1.569, 3.215, 7.708], [-1.568, 8.313, 7.741], [1.569, 3.216, 7.74], [-3.145, 5.704, 8.57], [3.146, 7.616, 8.559], [0.016, 0.585, 8.636], [-0.016, 5.682, 8.636], [0.009, 7.644, 8.619], [-0.008, 2.547, 8.618], [3.146, 5.663, 8.652], [-3.145, 7.666, 8.64], [-3.144, 5.099, 10.321], [-3.144, 3.217, 10.363], [-6.231, 5.121, 10.447], [-0.057, 5.122, 10.447], [0.031, 8.323, 10.47], [-0.029, 3.226, 10.469], [3.146, 5.124, 10.493], [3.146, 3.23, 10.512], [4.768, 5.72, 11.328], [1.524, 5.721, 11.328], [-1.623, 2.578, 11.32], [1.628, 7.677, 11.324], [-1.658, 5.664, 11.351], [-4.633, 5.664, 11.35], [1.538, 2.531, 11.354], [-1.537, 7.629, 11.355], [-3.146, 5.776, 13.172], [5.252, 5.745, 13.469], [1.042, 5.745, 13.47], [-3.142, 2.833, 13.553], [-1.028, 7.997, 13.738], [1.044, 2.902, 13.739], [3.146, 6.388, 15.393], [-1.088, 6.373, 15.435], [1.092, 1.276, 15.434], [-1.072, 3.53, 15.464], [1.079, 8.629, 15.466], [3.151, 3.526, 15.502], [1.046, 2.88, 17.341], [-1.038, 7.978, 17.343], [-3.144, 2.892, 17.348], [1.046, 5.746, 17.337], [5.244, 5.748, 17.336], [-3.144, 5.741, 17.362], [1.046, 1.29, 19.202], [-1.041, 6.389, 19.206], [3.143, 6.385, 19.195], [1.051, 8.628, 19.209], [-1.049, 3.53, 19.203], [3.152, 3.534, 19.201], [1.05, 2.891, 21.058], [-1.05, 7.979, 21.078], [-3.144, 2.875, 21.08], [1.05, 5.742, 21.078], [5.237, 5.736, 21.067], [-3.141, 5.734, 21.068], [1.062, 1.304, 22.901], [-1.043, 6.387, 22.938], [3.142, 6.394, 22.955], [1.053, 8.604, 22.948], [-1.038, 3.529, 22.926], [3.125, 3.535, 22.933]]}, "structure_relaxed_in_r2scan": {"lattice_angstrom": [[6.291, 5.098, 0.0], [-6.291, 5.098, 0.0], [3.797, 0.84, 40.295]], "species": ["Lu", "Lu", "Si", "Si", "Si", "Lu", "Si", "Si", "Si", "Lu", "Lu", "N", "Lu", "N", "N", "N", "N", "Al", "Al", "Al", "Al", "Ga", "Ga", "N", "Ga", "N", "N", "N", "Ga", "N", "N", "N", "Al", "Al", "Al", "Al", "N", "N", "N", "N", "N", "Ga", "Ga", "Ga", "Ga", "Al", "N", "Al", "N", "Al", "N", "Al", "N", "Ga", "N", "Ga", "N", "Ga", "N", "Ga", "N", "Al", "N", "Al", "N", "Al", "N", "Al", "N", "Ga", "N", "Ga", "N", "Ga", "N", "Ga", "N", "Al", "N", "Al", "N", "Al", "N", "Al", "N", "Ga", "N", "Ga", "N", "Ga", "N", "Ga", "N", "Al", "N", "Al", "N", "Al", "N", "Al", "N", "Ga", "N", "Ga", "N", "Ga", "N", "Ga", "N", "Al", "N", "Al", "N", "Al", "N", "Al", "N", "Ga", "N", "Ga", "N", "Ga", "N", "Ga", "N", "Al", "Al", "Al", "Al", "N", "N", "N", "N", "N", "Ga", "N", "N", "Ga", "Ga", "N", "Ga", "Al", "N", "Al", "Al", "N", "N", "Al", "N", "N", "N", "Ga", "Ga", "N", "N", "Ga", "Ga", "Lu", "Lu", "Lu", "Si", "Si", "Si", "Si", "Si", "Si", "Lu", "Lu", "Lu", "Si", "Si", "Si", "Lu", "Lu", "Lu", "Si", "Si", "Si", "Lu", "Lu", "Lu", "Si", "Si", "Si", "Lu", "Lu", "Lu", "Si", "Si", "Si", "Lu", "Lu", "Lu"], "cartesian_positions_angstrom": [[1.508, 4.933, -15.573], [5.646, 4.915, -15.544], [1.333, 2.117, -15.457], [-0.631, 7.173, -15.414], [3.486, 7.257, -15.43], [-2.777, 4.993, -15.291], [-0.379, 5.578, -13.71], [3.593, 5.595, -13.744], [-5.08, 5.626, -13.602], [-2.764, 7.718, -13.443], [-0.675, 2.724, -13.437], [-3.358, 5.63, -13.149], [1.492, 7.792, -13.19], [-3.212, 3.184, -11.428], [0.08, 8.304, -11.401], [3.175, 3.23, -11.373], [-0.04, 3.218, -11.378], [-3.15, 5.07, -11.358], [3.175, 5.107, -11.317], [-0.027, 5.097, -11.29], [0.053, 10.174, -11.294], [1.57, 2.553, -10.517], [-1.522, 7.656, -10.491], [1.578, 5.689, -10.446], [-1.628, 2.561, -10.474], [-1.592, 5.689, -10.423], [4.754, 5.688, -10.437], [-4.692, 5.693, -10.395], [1.59, 7.662, -10.351], [1.574, 3.205, -8.658], [-1.556, 8.307, -8.646], [-1.585, 3.21, -8.638], [-1.582, 5.108, -8.617], [1.577, 5.09, -8.623], [4.735, 5.102, -8.619], [-4.706, 5.124, -8.596], [1.578, 8.322, -8.568], [3.151, 5.677, -7.722], [0.004, 5.678, -7.72], [0.002, 0.59, -7.705], [-3.137, 5.69, -7.697], [-3.142, 7.651, -7.743], [0.003, 2.552, -7.74], [-0.008, 7.642, -7.705], [3.159, 7.641, -7.699], [0.0, 5.103, -5.902], [-0.0, 3.209, -5.911], [-3.144, 5.11, -5.894], [-3.143, 3.214, -5.891], [3.146, 5.102, -5.903], [3.146, 3.21, -5.912], [-0.0, 0.012, -5.897], [-0.002, 8.311, -5.894], [-1.573, 2.55, -4.994], [4.718, 5.681, -4.994], [1.573, 7.647, -4.994], [1.573, 5.681, -4.994], [1.573, 2.55, -4.994], [-4.718, 5.681, -4.994], [-1.573, 7.647, -4.994], [-1.573, 5.681, -4.994], [1.573, 5.109, -3.178], [1.573, 3.217, -3.178], [-1.573, 5.109, -3.178], [-1.573, 3.217, -3.178], [4.718, 5.109, -3.178], [-1.573, 8.314, -3.178], [-4.718, 5.109, -3.178], [1.573, 8.314, -3.178], [0.0, 2.55, -2.27], [0.0, 0.584, -2.27], [-3.145, 2.55, -2.27], [3.145, 5.681, -2.27], [3.145, 2.55, -2.27], [-3.145, 5.681, -2.27], [0.0, 7.647, -2.27], [0.0, 5.681, -2.27], [3.145, 5.109, -0.454], [3.145, 3.217, -0.454], [0.0, 5.109, -0.454], [0.0, 3.217, -0.454], [0.0, 0.012, -0.454], [0.0, 8.314, -0.454], [-3.145, 5.109, -0.454], [-3.145, 3.217, -0.454], [1.573, 2.55, 0.454], [-4.718, 5.681, 0.454], [-1.573, 2.55, 0.454], [4.718, 5.681, 0.454], [-1.573, 7.647, 0.454], [-1.573, 5.681, 0.454], [1.573, 7.647, 0.454], [1.573, 5.681, 0.454], [4.718, 5.109, 2.27], [-1.573, 8.314, 2.27], [1.573, 5.109, 2.27], [1.573, 3.217, 2.27], [-4.718, 5.109, 2.27], [1.573, 8.314, 2.27], [-1.573, 5.109, 2.27], [-1.573, 3.217, 2.27], [3.145, 2.55, 3.178], [-3.145, 5.681, 3.178], [0.0, 2.55, 3.178], [0.0, 0.584, 3.178], [0.0, 7.647, 3.178], [0.0, 5.681, 3.178], [-3.145, 2.55, 3.178], [3.145, 5.681, 3.178], [0.0, 0.012, 4.994], [0.0, 8.314, 4.994], [3.145, 5.109, 4.994], [3.145, 3.217, 4.994], [-3.145, 5.109, 4.994], [-3.145, 3.217, 4.994], [0.0, 5.109, 4.994], [0.0, 3.217, 4.994], [-1.573, 7.654, 5.913], [-1.569, 5.692, 5.882], [1.574, 2.556, 5.913], [-4.722, 5.692, 5.883], [1.569, 7.642, 5.894], [1.573, 5.68, 5.906], [-1.569, 2.544, 5.893], [4.718, 5.68, 5.906], [-4.725, 5.116, 7.69], [-1.565, 5.116, 7.69], [4.721, 5.108, 7.736], [1.57, 5.108, 7.736], [1.567, 8.314, 7.698], [-1.566, 3.217, 7.698], [-1.569, 8.313, 7.738], [1.569, 3.216, 7.738], [-3.145, 5.709, 8.543], [3.146, 7.617, 8.565], [0.013, 0.59, 8.62], [-0.012, 5.688, 8.62], [0.012, 7.647, 8.637], [-0.012, 2.549, 8.637], [3.146, 5.668, 8.64], [-3.145, 7.669, 8.661], [-3.144, 5.096, 10.306], [-3.144, 3.219, 10.341], [-6.228, 5.124, 10.456], [-0.062, 5.124, 10.456], [0.039, 8.326, 10.464], [-0.038, 3.229, 10.464], [3.146, 5.131, 10.511], [3.146, 3.236, 10.51], [4.777, 5.72, 11.325], [1.515, 5.72, 11.325], [-1.64, 2.584, 11.348], [1.64, 7.683, 11.347], [-1.667, 5.668, 11.314], [-4.623, 5.666, 11.312], [1.529, 2.533, 11.379], [-1.528, 7.633, 11.38], [-3.147, 5.778, 13.134], [5.218, 5.758, 13.476], [1.072, 5.756, 13.474], [-3.147, 2.86, 13.53], [-1.032, 8.02, 13.728], [1.04, 2.919, 13.726], [3.145, 6.391, 15.393], [-1.089, 6.354, 15.415], [1.093, 1.261, 15.425], [-1.076, 3.529, 15.504], [1.077, 8.626, 15.507], [3.145, 3.521, 15.536], [1.041, 2.873, 17.338], [-1.037, 7.956, 17.345], [-3.146, 2.891, 17.357], [1.049, 5.758, 17.349], [5.245, 5.753, 17.351], [-3.144, 5.746, 17.374], [1.046, 1.299, 19.218], [-1.044, 6.4, 19.22], [3.147, 6.392, 19.214], [1.05, 8.604, 19.19], [-1.057, 3.503, 19.189], [3.151, 3.509, 19.195], [1.047, 2.912, 21.05], [-1.044, 8.005, 21.061], [-3.154, 2.902, 21.072], [1.046, 5.8, 21.086], [5.242, 5.796, 21.087], [-3.139, 5.798, 21.106], [1.062, 1.36, 22.907], [-1.036, 6.439, 22.935], [3.139, 6.439, 22.949], [1.044, 8.636, 22.937], [-1.059, 3.563, 22.898], [3.144, 3.56, 22.9]]}}], "notes_on_the_results": {"notes": ["the search could add or remove atoms at the chemical potentials given, as if from a reservoir, and the interface energy includes what that gained; had the two crystals been their only source, with pure elements left over or the alloy's proportions shifted, the same cells would give 1.09 J/m², or less if those elements reacted in turn"]}, "run_times": ["structure search with the learned potential PET-MAD (193 atoms): 832 s on 16 vCPUs (AMD EPYC).", "r²SCAN relaxation in our DFT code (193 atoms): 888 s on 16 vCPUs (Intel Xeon).", "r²SCAN single point in our DFT code (193 atoms): 1,665 s on 16 vCPUs (Intel Xeon)."]}